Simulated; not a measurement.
{"formula": "Cr2PaTiO8", "space_group": "I-4m2", "property": "band gap", "method": {"name": "HSE06, without phonons or spin–orbit coupling, but for the values that name the coupling", "program": "dft", "known_error": "In our tests on 44 magnetic insulators of 3d metals, HSE06 missed the measured gap, mostly an edge of absorption, by 0.7 eV on average, and was usually too wide."}, "notes": ["The least direct gap is taken within one spin.", "That is with the moments along c, and is only an estimate, since a magnet's band edges may be other states in the two methods.", "Coordinates of k are in the reciprocal axes of the conventional cell.", "The remaining notes are on the crystal's structure and ground state.", "Few compounds of Pa have been made, so a missing competing phase is likelier than usual.", "r²SCAN+U can choose the wrong magnetic order, or give one to a crystal that really has none."], "values": {"band_gap_eV": 2.26, "gap_type": "indirect", "valence_top_at": "zone-boundary point k = (1, 0, 0)", "conduction_bottom_at": "zone-boundary point k = (0.5, 0.5, 0.5)", "least_direct_gap_eV": 2.52, "least_direct_gap_at": "zone-boundary point k = (0.5, 0.5, 0.5)", "band_gap_with_spin_orbit_eV": 2.23, "sizes_of_the_largest_moments_within_atomic_spheres_μB": {"Cr": 2.25}}, "structure": {"cell": {"a": 6.65, "c": 6.493}, "sites": [["Cr", "2a", 0, 0, 0], ["Cr", "2c", 0, 0.5, 0.25], ["Pa", "2b", 0, 0, 0.5], ["Ti", "2d", 0, 0.5, 0.75], ["O", "8i", 0.1955, 0, 0.1834], ["O", "8i", 0.3227, 0, 0.5314]], "relaxed_in": "r²SCAN+U (U = 1 eV on Cr and 1.4 eV on Ti)", "starting_structure": "a calculated one from the Alexandria database"}, "ground_state": {"method": "r²SCAN+U", "program": "dft", "energy_above_hull_meV_per_atom": 267, "band_gap_eV": 1.03, "band_gap_with_spin_orbit_eV": 0.99, "magnetic_order": "ferromagnetic"}, "notes_on_the_results": {"notes": ["Both edges belong to the majority spin.", "The gap with spin–orbit coupling is HSE06's, less the 0.03 eV that the coupling takes from the gap in r²SCAN+U on this structure.", "The remaining notes are on the crystal's structure and ground state.", "The gap depends on the magnetic order: on the k-points of the final runs in r²SCAN+U, an order with opposed spins at +6.0 meV per Cr has a gap about 0.3 eV wider than the given order's."]}, "run_times": {"this_property": ["HSE06 single point with band energies (12 atoms, 4×4×4 k-mesh, bands at 1 k-point, spin-polarised): 66 s on 16 vCPUs (Intel Xeon)."]}}